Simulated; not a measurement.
{"formula": "GaSb", "space_group": "R-3m", "property": "spin–orbit splittings at the band edges", "method": {"name": "r²SCAN with spin–orbit coupling", "program": "dft", "known_error": "In our tests on 11 semiconductors with no atom heavier than tellurium, r²SCAN's split-off energies were typically 5% under the measured ones (in Carrier and Wei, arXiv:cond-mat/0403409), while its gaps are usually too narrow, and its spin splittings have had only one test against measurement (Sakano et al., arXiv:1205.3005)."}, "notes": ["The bands, and so the gap, were made self-consistent with spin–orbit coupling, with no atom moved.", "The crystal has an inversion, which with time reversal keeps every level twofold, so no band's spins are split.", "The ground state's gap with the coupling is from another run, whose band edges were sought in another way.", "Coordinates of k are in the reciprocal axes of the conventional cell.", "The remaining notes are on the crystal's structure and ground state.", "With spin–orbit coupling a gap in r²SCAN+rVV10 is usually too narrow, so it needn't be nearer the real one than the gap without."], "caution": "Some of these results are doubtful; see the notes after them.", "structure": {"cell": {"a": 4.325, "c": 21.233}, "sites": [["Ga", "6c", 0, 0, 0.0577], ["Sb", "6c", 0, 0, 0.4335]], "relaxed_in": "r²SCAN+rVV10", "starting_structure": "a calculated one from the Alexandria database"}, "values": {"r²SCAN_gap_without_the_coupling_eV": 0.27, "r²SCAN_gap_with_the_coupling_eV": 0.07, "valence_top_at": "Γ", "conduction_bottom_at": "zone-boundary point k = (0, 0.5, 1)", "valence_spin_splitting_meV": 0, "valence_spin_splitting_coefficient_α_eV_Å": 0, "conduction_spin_splitting_meV": 0, "conduction_spin_splitting_coefficient_α_eV_Å": 0}, "measured": ["Measured on GaSb (zincblende, F-43m): band gap 0.75 eV (300 K, direct).", "Measured on GaSb (zinc blende, F-43m): band gap 0.81 eV (0 K, temperature-dependent photoluminescence).", "Measured on GaSb (ZnS type, F-43m): band gap 0.7 eV (298 K)."], "ground_state": {"method": "r²SCAN+rVV10", "program": "dft", "energy_above_hull_meV_per_atom": 84, "magnetic_order": "none"}, "notes_on_the_results": {"notes": ["In so narrow a gap the coupling may have inverted the bands, which this calculation doesn't check.", "Without the coupling, neither edge is a threefold level that lies clear of the other bands, so no split-off energy is given.", "The remaining notes are on the crystal's structure and ground state.", "The crystal lies 84 meV per atom above another structure of this formula, one from the Materials Project in space group F-43m.", "In r²SCAN+rVV10, a gap as narrow as this crystal's is often half the real one, or less."]}, "run_times": {"this_property": ["r²SCAN single point, 2 runs (4 atoms): 5 s (108 k-points) and 7 s (392 k-points) on 4 vCPUs (AMD EPYC).", "r²SCAN single point with band energies, 5 runs (4 atoms, 196 k-points): from 6 s (bands at 12 k-points) to 11 s (bands at 151 k-points) on 4 vCPUs (AMD EPYC), summing to 39 s.", "r²SCAN+SOC single point with band energies (4 atoms, 196 k-points, with a search for the band edges over many further k-points): 6 s on 16 vCPUs (AMD EPYC).", "Together these used 5.0 vCPU-minutes."]}}